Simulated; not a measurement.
{"formula": "Mn3FeRh2As3", "space_group": "Amm2", "property": "orbital make-up of the electronic states", "method": {"name": "r²SCAN, with Löwdin's projections of the states", "program": "our DFT code", "known_error": "In our tests on 61 crystals, our DFT code and VASP agreed within 0.05 eV on a centre and 1 point on a share nine times in ten, but another choice of orbitals often changes a share by 10 to 60% of itself, and typically moves a centre by 0.1 eV, or by 0.3 for an early metal's d and 0.7 for a metal's p."}, "notes": ["Our DFT code projects the states on free atoms' orbitals, made orthogonal by Löwdin's method, and our own script averages over energy, so counts and shares are approximate.", "A shell's centre is the mean energy of the middle 80% of its filled states, over all its element's atoms, and its marks are the means around their 10% and 90% points. Its count includes its share of the bonds, so a formally empty shell has one too.", "Energies are from the Fermi level, and states are counted down to −12 eV, or −17 for As 4s and As 4p. A shell may have gaps between its marks, so its centre is a mean and needn't be a level. Weight in a distant band can pull a mark far out, and the centre too.", "Densities of states are of both spins, and are converged to about 5%, except beside narrow peaks and in dips. Those at the Fermi level are averaged over about 0.1 eV, so beside a steep edge they take in its tail.", "The rest of the states lies in shells that aren't named, such as most elements' outer s, or in no orbital, as between the atoms. Most metals' empty p shells aren't projected on, so their neighbours' counts and shares take in part of that weight.", "The remaining notes are on the crystal's structure and ground state.", "r²SCAN puts the magnetic metals Cr, Fe and Co too low in energy beside many of their compounds, so one that has been made can seem unstable, most of all where that element is among its competing phases.", "r²SCAN can give a metal moments that are too large, or that the real one lacks, and can choose the wrong order.", "r²SCAN's large moments on Mn made several metals' volumes over 5% too large in our tests."], "structure": {"cell": {"a": 3.683, "b": 11.231, "c": 6.446}, "sites": [["Mn", "2a", 0, 0, 0], ["Mn", "4d", 0, 0.2067, 0.4036], ["Fe", "2b", 0.5, 0, 0.3399], ["Rh", "4e", 0.5, 0.1293, 0.734], ["As", "2a", 0, 0, 0.5895], ["As", "4e", 0.5, 0.1648, 0.1115]], "relaxed_in": "r²SCAN", "starting_structure": "a calculated one, made by putting other elements into a structure from the Materials Project or the Crystallography Open Database and relaxing it with the learned potential PET-OMat"}, "values": {"filled_shells": {"Mn 3d": {"electrons_per_atom": 5.5, "centre_eV": -3.39, "lower_mark_eV": -5.1, "upper_mark_eV": -1.5}, "Fe 3d": {"electrons_per_atom": 6.8, "centre_eV": -2.81, "lower_mark_eV": -5.1, "upper_mark_eV": -0.7}, "Rh 4d": {"electrons_per_atom": 8.4, "centre_eV": -2.94, "lower_mark_eV": -5.6, "upper_mark_eV": -1.0}, "As 4s": {"electrons_per_atom": 1.6, "centre_eV": -12.58, "lower_mark_eV": -13.4, "upper_mark_eV": -7.8}, "As 4p": {"electrons_per_atom": 3.9, "centre_eV": -4.87, "lower_mark_eV": -6.9, "upper_mark_eV": -1.4}}, "states_at_the_fermi_level_per_eV_per_atom": 0.45, "mean_states_per_eV_per_atom_in_ranges_from_the_fermi_level": {"−1.5 to 0 eV": 0.6, "−0.3 to 0 eV": 0.5, "0 to 0.3 eV": 0.35, "0 to 1.5 eV": 0.65}, "shares_at_the_fermi_level_percent": {"Mn 3d": 28, "Rh 4d": 26, "Fe 3d": 21, "As 4p": 17, "As 4s": 2, "the rest": 7}, "states_at_the_fermi_level_per_eV_per_atom_of_its_element": {"Mn 3d": 0.37, "Fe 3d": 0.83, "Rh 4d": 0.53, "As 4s": 0.022, "As 4p": 0.22}}, "ground_state": {"method": "r²SCAN", "program": "our DFT code", "energy_above_hull_meV_per_atom": 23, "magnetic_order": "ferrimagnetic"}, "notes_on_the_results": {"notes": ["Within 1.5 eV of the Fermi level the density of states, per eV and atom and averaged over about 0.1 eV, is highest (1.06) at +1.00 eV. Within 1.5 eV of the Fermi level it is lowest (0.23) at +0.30 eV."]}, "run_times": {"this_property": ["Our DFT code, r²SCAN single point with density of states (9 atoms, 490 k-points, 2,592-point k-mesh for the density of states, spin-polarised): 2.1 min on 16 vCPUs (AMD EPYC)."]}}